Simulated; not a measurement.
{"film": "MoSi2", "face": "tetragonal MoSi₂(112)", "precursor": "Mo(CO)6", "co_reactants": ["SiH3CH3"], "about": "A calculated cycle of thermal atomic layer deposition (ALD), in growth on one face of the film itself, so it says nothing of nucleation on another material. Its values are calculated, and use a measurement only where they say so. The precursor and the process may never have been tried, and volatility wasn't calculated. * marks an adsorbed species, (g) a gas and (s) a solid. Formulas show which atoms are joined, and no multiple bonds.", "caveat": "In rev-vdW-DF2's tests of this slab with Cl, CO and an adatom, a finer k-mesh than the energies' moved an energy of adsorption by up to 0.02 eV (1.8%), a wider cell (where the site was the same) by 0.03 eV (2.3%), and more held layers by 0.09 eV (7.4%), where the percentages are of those energies' mean size. Its outer atoms shift off their symmetric places, in patterns that lie within 0.02 eV a cell of one another. The film is taken to be this form of the crystal, though it may grow in another, or be amorphous.", "series": ["Thermal ALD on tetragonal MoSi₂(112) with SiH3CH3, in which the metal's precursor changes", "Thermal ALD on tetragonal MoSi₂(112) from Mo(CO)6, in which the co-reactant changes", "Thermal ALD from Mo(CO)6 and SiH3CH3, in which the film or its face changes"], "conditions": "Mo(CO)6 at 10 Pa for 2 s, then SiH3CH3 at 100 Pa for 10 s, each followed by 5 s in vacuum.", "method": {"slab": "The slab was cut from the crystal at rev-vdW-DF2's lattice (a = 3.215, c = 7.867 Å), and is 8.3 Å thick, with its lowest 57% of atoms held and Si outermost. In rev-vdW-DF2 it had the lowest surface energy of 19 endings of 9 low-index faces that aren't polar, each in its smallest cell, at chemical potentials midway between those of the film's equilibria with its two neighbouring solids.", "dft": "Plane-wave PAW DFT in our DFT code. Each adsorbed fragment and each step was calculated alone on a slab about 11 to 14 Å wide. Learned potentials proposed poses and paths, and rev-vdW-DF2 gave the structures and the adsorbates' harmonic vibrations. r²SCAN+rVV10, optB88-vdW and RPBE are single points on those. optB88-vdW is close kin to rev-vdW-DF2, so their agreement shows little. RPBE has no dispersion, and can leave a molecule unbound on those structures, which acts as a false barrier to its landing, so its kinetics means little for bulky precursors.", "network": "The steps were listed by rule: the loss of each ligand, the scissions of small fragments, chosen transfers of H and of ligands, and the ways to volatile products. A step outside that list may be faster. A metal complex or silane that any of our cycles doses is taken only in the pose in which it lands, even where a step makes it on the face. Some have a form that is lower by 0.2 to about 2 eV, so such a step can be far too slow. No step here joins C* to C2*, which can matter. ", "rates": "Harmonic transition-state theory, on the adsorbates' own modes less a saddle's lowest, with those under 50 cm⁻¹ raised to that, and ideal gases with their full entropy. There's no tunnelling, and equivalent paths count once. Diffusion and a molecule's landing in its adsorbed state are assumed to have no barrier. An atom joins or leaves a solid, with no barrier, as a bare adatom. On a flat face a lone one usually lies well above the solid, so the last ligand may leave more easily at a real step or island. A metal atom can also do so with one of the face's O, as at a kink, and in a further run with one halogen. Either can give etching, which may or may not be real. Where DFT's layers of a compound film's own elements, or of Al or Zn, gather into islands, atoms also pass straight between those and the solids, which can speed etching as well as growth, though a step's values are a lone adatom's. Other atoms first have to leave theirs.", "simulation": "Our own mean-field rate equations, with 15 sites a nm² and nothing fitted to measurements, ran from the clean face for up to 100 cycles. Residues can go on building up for thousands, so even a growth that isn't marked as still changing may later fall, or stop. By-products never return, one with a metal, Si or B but no C or H leaves no faster than its vapour pressure in that functional allows (where it isn't also a reactant, and the calculated solids and 100 Pa of O2 can make it up; RPBE's is often many powers of ten above the others', and can give false etching), and the face keeps its structure. In a cycle, residues stay on top and block the face, and a solid that their chemical potentials favour is only noted. The precursor was also run by itself, on the steps that all its cycles on this face share, and once more with its metal's carbides, nitrides, oxides and phosphides free to grow and one atomic layer of the film within reach. Any carbon of its own can also become graphite, with no barrier, in a third such run, and in no other. In those three its own O, and its N except on a nitride, are crowded as its other fragments are. No other solid has a surface of its own, so the model can miss the growth of an oxide that ends a real window. The cycles ended sooner only where they repeated exactly, or were very slow to integrate. Any others are marked as still changing if their deposit varied by over 5% plus 0.005 atoms a nm² in the last 30, unless they swing. A swing's mean can depend on the time steps. The metal and each calculated compound of the film's two elements can grow, with no barrier to nucleation or to mixing, though a bare metal atom reaches a compound only through its pure solid, and one atomic layer of the earlier film can react in each cycle, or in the whole of a reactant's run by itself. Many windows rest on that depth. Si or B that nothing takes up stays adsorbed, so its dose limits itself by assumption. Bare foreign adatoms that are under 1e-20 a site name no solid, unless the face also holds islands of them, or bare carbon chains.", "crowding": "A fragment's binding weakens as in DFT's layers of it, or of one with the same two or more atoms other than H, and steeply beyond the densest, which a small cell can make too sharp for a large ligand. Any other, and NH3, is raised by the layer's spreading pressure times its van der Waals footprint, and if it's volatile by at most its binding. Any attraction in DFT's layers is left out, unless single atoms gather into islands. A gas with a calculated vapour pressure counts as volatile above 1e-4 Pa, a sharp switch that can itself start or stop the growth. Only this cycle's own layers lend their curves, so another cycle on this face may crowd the same fragment differently. A molecule that may lie on top of the layer takes almost no room, so one that evaporates slowly can pile up past a layer. A metal complex's saddle is raised as its reactants are, and any other by the mean of its two sides. There are no hydrogen bonds between unlike species, so NH3 and H2O are hindered too much. In 5678 of our rev-vdW-DF2 calculations of a fragment or a saddle in a layer of another, made after this rule was chosen, the mean rise was 0.52 eV, and 0.80 eV by this rule, whose mean error was 0.50 eV (77% of the rises' mean size). 40% of those layers were of O, CO, Cl or F, and 75% on pure metals. A full layer can jam, since a step's products need their whole size in it, which can give a false lack of growth. Growth can be very sensitive to those sizes: making one residue 7% smaller cut one cycle's a hundredfold, and giving fragments that differ only in H their own sizes, in place of one, moved some onsets by over 200 K, in several functionals alike. The model also assumes that H crowds only H, that bare metal atoms crowd only each other, that a co-reactant's own O, N, halogen, Si, B, Al or Zn species crowd only each other (but for O beside a halide or oxide precursor), and that all the rest crowd each other. In DFT's layers those groups do crowd each other. The assumption stands in for a real layer's defects and for reactions on top of it, so the groups' amounts can add up to more than a real face holds. One further run has a single group."}, "checks_against_measurements": ["This model missed our pass mark against published processes (70% of each outcome right, and temperatures within 50 K, better than guessing their median and 75% in order). So did an earlier version, whose cases guided its changes. It ran at its own doses, on flat faces, and is fitted to no case, but wasn't built blind to any. Growth counted, self-limited or not, at any temperature that the paper tried, unless one foreign solid stayed favoured. The figures are rev-vdW-DF2's. Its new cases are too few for a pass. Of 6 processes that grew the metal, it grew it in 3, but all of those are just old cases with one more dose. In 6 that grew an oxide or a nitride, it grew no metal, but nothing else either. For 7 precursors, its temperatures of decomposition were a mean 219 K from the published ones (42% of the absolute temperature; +162 K with its sign), or 120 K (23%; +40 K) if their carbon can become graphite, against 85 K for guessing their median. Many of the published ones are only upper bounds, and one is disputed. On the old cases, which are no test of the changes, it grew the metal in 19 of the 24 that did (RPBE in 4, and rev-vdW-DF2 in 2 if every adsorbate crowds every other), and wrongly in 3 of the 11 that didn't. It was off by 78 K (16%; +58 K) in 18 lowest reported temperatures of growth, against 47 K for guessing, and by 267 K (50%; +255 K) in 8 of decomposition, or 126 K (24%; +37 K) with graphite, against 86 K. Temperatures outside 50 to 650 °C count as those ends, and without graphite 9 of the 15 precursors didn't decompose below 650 °C. Most of the processes that grew the metal burn the ligands of Ru, Rh or Ir, and none confirms the model's growth from a chloride, or of a silicide or an aluminide.", "Against the tabulated enthalpies of 26 whole reactions of 12 precursors (halides, carbonyls and RuO₄), for each molecule of precursor, the mean absolute error was 1.57 eV (47% of the mean size) in rev-vdW-DF2, 1.59 (47%) in r²SCAN+rVV10, 1.94 (57%) in optB88-vdW and 1.76 (52%) in RPBE. Every one was too far uphill in every method, so the methods' spread doesn't show this error. VASP repeated three of them in all but RPBE, and was a further 0.05 to 0.36 eV uphill (2% to 13% of the error). In rev-vdW-DF2, 93 differences between them of over 0.3 eV (5.1 on average) were 15% off, and 95% had the right sign. So rev-vdW-DF2 missed our pass mark (0.5 eV and 15%). For 3 that burn two precursors' ligands, the mean absolute error was 5.53 eV (8.9% of the mean size) in rev-vdW-DF2, 4.46 (7.1%) in r²SCAN+rVV10, 5.67 (9.1%) in optB88-vdW and 4.88 (7.8%) in RPBE. So rev-vdW-DF2 missed our pass mark (the same).", "Against 15 barriers of small molecules on Ru, Rh, Ir and NiAl, derived from measurements (three are those of functionals that match molecular beams, one of them RPBE), the mean absolute error was 0.41 eV (46% of the mean size) in rev-vdW-DF2, 0.50 (55%) in r²SCAN+rVV10, 0.35 (39%) in optB88-vdW and 0.16 (18%) in RPBE. On average rev-vdW-DF2 put the 7 from the gas 0.56 eV (77%) too low, the 5 splittings on the surface 0.29 eV (31%) too low and the 3 recombinations 0.28 eV (22%) too high. In rev-vdW-DF2, 29 differences between them of over 0.2 eV (0.87 on average) were 58% off, and 86% had the right sign. So rev-vdW-DF2 missed our pass mark (0.2 eV and 25%, with differences under 50% off and 85% right in sign). RPBE met it. Trends between faces are barely tested. No measured case had a halogen, a precursor or a large ligand, or was on Mo or a silicide.", "Against 9 binding energies of H, O and small molecules on Ru, Rh and Ir, derived from measurements, the mean absolute error was 0.33 eV (29% of the mean size) in rev-vdW-DF2, 0.49 (43%) in r²SCAN+rVV10, 0.33 (29%) in optB88-vdW and 0.29 (25%) in RPBE. In rev-vdW-DF2, all of them were too strong. RPBE's error is mostly that of NH₃ and two alkanes, which it binds too weakly or not at all. In rev-vdW-DF2, 7 differences between them of over 0.2 eV (0.61 on average) were 25% off, and 100% had the right sign. So rev-vdW-DF2 missed our pass mark (0.2 eV and 25%, with differences under 50% off and 85% right in sign). Trends between faces are barely tested. No measured case had a halogen, a precursor or a large ligand, or was on Mo or a compound."], "this_network": {"fragments": 47, "steps": {"with a saddle": 68, "with no saddle on their lowest proposed path": 1, "with an estimated top": 1}, "layers": 14}, "how_steps_are_given": "Each functional's list is the reaction energy and the barrier (electronic, in eV), and log10 of the rate constant per second at 200, 300 and 400 °C. All are for the bare face, and count from reactants that lie apart, so crowding changes them. A rate is the constant times each reactant's coverage, and a landing's is for one site at its dose's pressure. The bonds and the prefactor are rev-vdW-DF2's, and the prefactor goes with the electronic barrier at 300 °C. The lists of fastest steps rank only scissions, chosen transfers and desorption, and not additions or most other reverse steps, which may be faster.", "cycle": {"simulation": "rev-vdW-DF2's at 400 °C", "outcome": "no growth of MoSi2, with solid SiC favoured", "route": "A closed route for one unit of film, which doesn't run at any useful rate. It's pieced together from the commonest steps in any of that simulation's cycles, with a preference for taking up a co-reactant and for ordinary by-products.", "net": {"reaction": "Mo(CO)6(g) + 2 SiH3CH3(g) → MoSi2(s) + C2H4(g) + 6 CO(g) + 4 H2(g)", "electronic energy, and free energy at 200, 300 and 400 °C with each gas at 1 bar, in eV": {"rev-vdW-DF2": [5.13, -0.37, -1.38, -2.39], "r²SCAN+rVV10": [5.52, 0.02, -0.99, -2.0], "optB88-vdW": [5.52, 0.02, -0.99, -2.0], "RPBE": [4.93, -0.57, -1.58, -2.59]}, "agreement": "The functionals agree on the sign at 300 °C, where they differ by up to 0.59 eV, or 48% of its mean size.", "by_other_methods": {"about": "Enthalpy at 298 K, partly from measurement. The gases and the solid's free atoms are in each method, in Gaussians, with rev-vdW-DF2's vibrations. The atoms condense by their elements' measured enthalpies of sublimation (CRC Handbook, 2000), and a compound forms from its elements in rev-vdW-DF2. It has no spin–orbit coupling, whose lowering of a heavy atom would put deposition further downhill. No rate or simulation uses it. Against the tabulated enthalpies of 12 reductions of gaseous halides and oxides by H₂, the mean absolute error was 0.46 eV (20% of the mean size) in ωB97M-V, 0.55 (23%) in ωB97M(2) and 0.35 (15%) in CCSD(T). So ωB97M-V missed our pass mark (0.5 eV and 15%). On the 26 reactions by which the slabs' methods were checked, the mean absolute error was 0.72 eV (21% of the mean size) in ωB97M-V, 0.85 (25%) in ωB97M(2) and 0.32 (9.4%) in CCSD(T). On the 3 that burn ligands, the mean absolute error was 1.68 eV (2.7% of the mean size) in ωB97M-V, 1.68 (2.7%) in ωB97M(2) and 0.32 (2.1%) in CCSD(T) (on the 1 that gave a value). No scored case had Rh or Ir.", "enthalpy_at_25_°C_eV": {"CCSD(T)": 2.3, "ωB97M-V": 2.26, "ωB97M(2)": 3.06}}}, "doses": [{"dose": "Mo(CO)6", "sum": "Mo(CO)6(g) + 2 Si* → MoSi2(s) + 6 CO(g)", "steps": [{"step": "Mo(CO)6(g) → Mo(CO)6*", "rev-vdW-DF2": [-0.54, 0.0, 3.7, 2.8, 2.3], "r²SCAN+rVV10": [-0.63, 0.0, 3.7, 3.6, 3.0], "optB88-vdW": [-0.64, 0.0, 3.7, 3.7, 3.0], "RPBE": [1.01, 1.01, -12.8, -10.8, -9.3]}, {"step": "Mo(CO)6* → Mo(CO)5* + CO*", "rev-vdW-DF2": [-0.49, 0.68, 5.1, 6.4, 7.3], "r²SCAN+rVV10": [-0.49, 0.76, 4.2, 5.6, 6.6], "optB88-vdW": [-0.44, 0.71, 4.8, 6.1, 7.0], "RPBE": [-0.6, 0.82, 3.6, 5.1, 6.2], "bonds_at_the_saddle": "Mo–C 3.10 Å", "log10_prefactor": 12.4}, {"step": "Mo(CO)5* → Mo(CO)4* + CO*", "rev-vdW-DF2": [-0.43, 0.38, 8.2, 8.8, 9.3], "r²SCAN+rVV10": [-0.39, 0.44, 7.5, 8.3, 8.8], "optB88-vdW": [-0.17, 0.47, 7.2, 8.0, 8.6], "RPBE": [0.12, 0.63, 5.5, 6.6, 7.4], "bonds_at_the_saddle": "Mo–C 2.65 Å", "log10_prefactor": 12.2}, {"step": "Mo(CO)4* → Mo(CO)3* + CO*", "rev-vdW-DF2": [-0.26, 3.1, 4.9, 6.3], "r²SCAN+rVV10": [-0.17, 1.06, 2.2, 4.2, 5.6], "optB88-vdW": [-0.29, 0.94, 3.5, 5.3, 6.5], "RPBE": [-0.5, 0.75, 5.5, 7.0, 8.0], "bonds_at_the_saddle": "Mo–C 2.63 Å", "log10_prefactor": 13.5}, {"step": "Mo(CO)3* → Mo(CO)2* + CO*", "rev-vdW-DF2": [0.52, 0.72, 5.3, 6.6, 7.5], "r²SCAN+rVV10": [0.61, 0.8, 4.5, 5.9, 6.9], "optB88-vdW": [0.5, 0.75, 5.0, 6.3, 7.3], "RPBE": [0.52, 0.84, 4.0, 5.5, 6.6], "bonds_at_the_saddle": "Mo–C 2.31 Å", "log10_prefactor": 12.9}, {"step": "Mo(CO)2* → Mo(CO)* + CO*", "rev-vdW-DF2": [1.2, 1.56, -3.9, -1.0, 1.0], "r²SCAN+rVV10": [1.31, 1.6, -4.3, -1.3, 0.8], "optB88-vdW": [1.2, 1.56, -3.8, -1.0, 1.1], "RPBE": [1.25, 1.51, -3.3, -0.5, 1.4], "bonds_at_the_saddle": "Mo–C 2.86 Å", "log10_prefactor": 12.8}, {"step": "Mo(CO)* → Mo* + CO*", "rev-vdW-DF2": [1.21, 1.21, -0.3, 1.9, 3.4], "r²SCAN+rVV10": [1.37, 1.37, -2.0, 0.7, 2.5], "optB88-vdW": [1.21, 1.21, -0.4, 1.7, 3.2], "RPBE": [1.33, 1.35, -2.2, 0.3, 2.0], "bonds_at_the_saddle": "Mo–C 2.63 Å", "log10_prefactor": 12.6}, {"step": "CO* → CO(g)", "times": "6", "rev-vdW-DF2": [0.76, 0.76, 8.5, 9.8, 10.6], "r²SCAN+rVV10": [0.72, 0.72, 9.0, 10.2, 11.0], "optB88-vdW": [0.73, 0.73, 8.8, 10.0, 10.8], "RPBE": [0.32, 0.32, 13.0, 13.1, 13.1], "log10_prefactor": 16.5}, {"step": "Mo* → Mo(s)", "reaction_energy_eV": {"rev-vdW-DF2": -0.7, "r²SCAN+rVV10": -0.64, "optB88-vdW": -0.71, "RPBE": -0.48}}, {"step": "1/2 Mo(s) + Si* → 1/2 MoSi2(s)", "times": "2", "reaction_energy_eV": {"rev-vdW-DF2": -0.72, "r²SCAN+rVV10": -0.85, "optB88-vdW": -0.66, "RPBE": -0.72}}]}, {"dose": "SiH3CH3", "sum": "2 SiH3CH3(g) → C2H4(g) + 4 H2(g) + 2 Si*", "steps": [{"step": "SiH3CH3(g) → SiH3CH3*", "times": "2", "rev-vdW-DF2": [-0.32, 0.0, 5.1, 5.0, 5.0], "r²SCAN+rVV10": [-0.32, 0.0, 5.1, 5.0, 5.0], "optB88-vdW": [-0.38, 0.0, 5.1, 5.0, 5.0], "RPBE": [0.14, 0.14, 1.5, 1.9, 2.3]}, {"step": "SiH3CH3* → SiH2CH3* + H*", "times": "2", "rev-vdW-DF2": [-1.07, 0.37, 8.4, 8.9, 9.3], "r²SCAN+rVV10": [-1.24, 0.36, 8.4, 9.0, 9.3], "optB88-vdW": [-1.06, 0.45, 7.5, 8.2, 8.7], "RPBE": [-1.1, 0.51, 6.9, 7.7, 8.3], "bonds_at_the_saddle": "Si–H 1.69 Å", "log10_prefactor": 12.2}, {"step": "SiH2CH3* → SiHCH3* + H*", "times": "2", "rev-vdW-DF2": [-0.33, 0.26, 8.9, 9.3, 9.6], "r²SCAN+rVV10": [-0.43, 0.24, 9.1, 9.5, 9.7], "optB88-vdW": [-0.26, 0.38, 7.6, 8.2, 8.7], "RPBE": [-0.14, 0.48, 6.6, 7.4, 8.0], "bonds_at_the_saddle": "Si–H 1.82 Å", "log10_prefactor": 11.6}, {"step": "SiHCH3* → SiCH3* + H*", "times": "2", "rev-vdW-DF2": [-0.26, 0.63, 6.6, 7.7, 8.5], "r²SCAN+rVV10": [-0.34, 0.66, 6.2, 7.4, 8.2], "optB88-vdW": [-0.17, 0.65, 6.3, 7.4, 8.3], "RPBE": [-0.31, 0.59, 7.0, 8.0, 8.8], "bonds_at_the_saddle": "Si–H 2.39 Å", "log10_prefactor": 13.2}, {"step": "SiCH3* → CH3* + Si*", "times": "2", "rev-vdW-DF2": [-0.4, 1.03, 2.2, 4.1, 5.4], "r²SCAN+rVV10": [-0.34, 1.13, 1.1, 3.1, 4.6], "optB88-vdW": [-0.42, 1.04, 2.1, 3.9, 5.3], "RPBE": [-0.43, 1.05, 2.0, 3.9, 5.2], "bonds_at_the_saddle": "C–Si 2.12 Å", "log10_prefactor": 13.1}, {"step": "CH3* → CH2* + H*", "times": "2", "rev-vdW-DF2": [0.45, 1.49, -2.2, 0.3, 2.1], "r²SCAN+rVV10": [0.42, 1.53, -2.6, 0.0, 1.8], "optB88-vdW": [0.46, 1.57, -3.0, -0.4, 1.5], "RPBE": [0.61, 1.73, -4.8, -1.8, 0.3], "bonds_at_the_saddle": "C–H 1.71 Å", "log10_prefactor": 13.4}, {"step": "CH2* → CH* + H*", "rev-vdW-DF2": [-0.31, 0.72, 6.7, 7.8, 8.6], "r²SCAN+rVV10": [-0.36, 0.83, 5.5, 6.9, 7.8], "optB88-vdW": [-0.34, 0.77, 6.1, 7.3, 8.2], "RPBE": [-0.26, 0.82, 5.7, 7.0, 7.9], "bonds_at_the_saddle": "C–H 1.66 Å", "log10_prefactor": 14.1}, {"step": "CH2* + CH* → CH2CH*", "rev-vdW-DF2": [0.35, 1.0, 2.3, 4.2, 5.5], "r²SCAN+rVV10": [0.48, 1.11, 1.2, 3.2, 4.7], "optB88-vdW": [0.3, 1.07, 1.6, 3.6, 5.0], "RPBE": [0.04, 1.02, 2.1, 4.0, 5.3], "bonds_at_the_saddle": "C–C 1.87 Å", "log10_prefactor": 13.0}, {"step": "CH2CH* + H* → C2H4*", "rev-vdW-DF2": [-0.19, 1.01, 1.4, 3.2, 4.4], "r²SCAN+rVV10": [-0.21, 1.07, 0.8, 2.6, 3.9], "optB88-vdW": [-0.11, 1.15, -0.2, 1.9, 3.3], "RPBE": [0.01, 1.34, -2.1, 0.3, 1.9], "bonds_at_the_saddle": "C–H 1.77 Å", "log10_prefactor": 12.0}, {"step": "C2H4* → C2H4(g)", "rev-vdW-DF2": [1.32, 1.32, 3.8, 6.1, 7.7], "r²SCAN+rVV10": [1.52, 1.52, 1.6, 4.3, 6.1], "optB88-vdW": [1.29, 1.29, 4.0, 6.3, 7.8], "RPBE": [0.71, 0.71, 10.2, 11.4, 12.2], "log10_prefactor": 17.6}, {"step": "2 H* → H2*", "times": "4", "rev-vdW-DF2": [0.98, 1.68, -3.9, -0.9, 1.2], "r²SCAN+rVV10": [1.19, 1.86, -5.8, -2.5, -0.1], "optB88-vdW": [1.0, 1.76, -4.7, -1.6, 0.6], "RPBE": [1.75, -4.6, -1.5, 0.7], "bonds_at_the_saddle": "H–H 0.95 Å", "log10_prefactor": 13.8}, {"step": "H2* → H2(g)", "times": "4", "rev-vdW-DF2": [0.06, 0.06, 11.5, 11.4, 11.4], "r²SCAN+rVV10": [0.06, 0.06, 11.5, 11.5, 11.4], "optB88-vdW": [0.08, 0.08, 11.3, 11.3, 11.2], "RPBE": [-0.02, 0.0, 12.3, 12.1, 12.0], "log10_prefactor": 12.0}]}]}, "competing_reactions": {"fastest_steps_of_each_reactant_and_ligand": {"Mo(CO)6*": [{"step": "Mo(CO)6* → Mo(CO)6(g)", "rev-vdW-DF2": [0.54, 0.54, 13.0, 13.1, 13.1], "r²SCAN+rVV10": [0.63, 0.63, 12.0, 13.1, 13.1], "optB88-vdW": [0.64, 0.64, 11.9, 13.0, 13.1], "RPBE": [-1.01, 0.0, 13.0, 13.1, 13.1], "log10_prefactor": 17.8}, {"step": "Mo(CO)6* → Mo(CO)5* + CO*", "values": "as above"}], "SiH3CH3*": [{"step": "SiH3CH3* → SiH3CH3(g)", "rev-vdW-DF2": [0.32, 0.32, 11.8, 12.2, 12.4], "r²SCAN+rVV10": [0.32, 0.32, 11.8, 12.2, 12.4], "optB88-vdW": [0.38, 0.38, 11.1, 11.6, 12.0], "RPBE": [-0.14, 0.0, 13.0, 13.1, 13.1], "log10_prefactor": 15.0}, {"step": "SiH3CH3* → SiH2CH3* + H*", "values": "as above"}, {"step": "SiH3CH3* → SiH3* + CH3*", "rev-vdW-DF2": [-1.09, 1.24, -1.8, 0.4, 2.0], "r²SCAN+rVV10": [-1.25, 1.25, -1.9, 0.4, 2.0], "optB88-vdW": [-1.08, 1.35, -2.9, -0.5, 1.2], "RPBE": [-1.08, 1.48, -4.3, -1.6, 0.3], "bonds_at_the_saddle": "C–Si 2.22 Å", "log10_prefactor": 11.4}], "CO*": [{"step": "CO* → CO(g)", "values": "as above"}, {"step": "CO* → C* + O*", "rev-vdW-DF2": [-0.61, 0.77, 4.2, 5.6, 6.5], "r²SCAN+rVV10": [-0.75, 0.64, 5.6, 6.7, 7.5], "optB88-vdW": [-0.7, 0.74, 4.6, 5.9, 6.8], "RPBE": [-0.28, 1.02, 1.6, 3.4, 4.6], "bonds_at_the_saddle": "C–O 1.83 Å", "log10_prefactor": 12.4}]}, "the_precursor_alone": {"about": "One dose and purge of the precursor on the clean face at 400 °C, in rev-vdW-DF2's simulation.", "gases_given_off_less_taken_up_per_nm2": {"CO(g)": 0.045, "Mo(CO)6(g)": -0.0076}, "left_on_each_nm2": {}, "one_of_its_routes": "3/7 MoSi2(s) + Mo(CO)6(g) → 2/7 Mo5Si3(s) + 6 CO(g)", "steps": [{"step": "Mo(CO)6(g) → Mo(CO)6*", "values": "as above"}, {"step": "Mo(CO)6* → Mo(CO)5* + CO*", "values": "as above"}, {"step": "Mo(CO)5* → Mo(CO)4* + CO*", "values": "as above"}, {"step": "Mo(CO)4* → Mo(CO)3* + CO*", "values": "as above"}, {"step": "Mo(CO)3* → Mo(CO)2* + CO*", "values": "as above"}, {"step": "Mo(CO)2* → Mo(CO)* + CO*", "values": "as above"}, {"step": "Mo(CO)* → Mo* + CO*", "values": "as above"}, {"step": "CO* → CO(g)", "times": "6", "values": "as above"}, {"step": "Mo* → Mo(s)", "values": "as above"}, {"step": "5/7 MoSi2(s) → 1/7 Mo5Si3(s) + Si*", "times": "2", "reaction_energy_eV": {"rev-vdW-DF2": 0.59, "r²SCAN+rVV10": 0.69, "optB88-vdW": 0.53, "RPBE": 0.58}}, {"step": "1/2 Mo(s) + Si* → 1/2 MoSi2(s)", "times": "2", "values": "as above"}]}, "by_thermodynamics": {"about": "Each reactant's most favourable overall reaction by itself or with the film, whatever its rate, among the calculated solids and this network's gases, by rev-vdW-DF2's free energy at 300 °C.", "Mo(CO)6": {"reaction": "8/3 MoSi2(s) + Mo(CO)6(g) → 3 SiO2(s) + 11/3 MoC(s) + 7/3 SiC(s)", "electronic energy, and free energy at 200, 300 and 400 °C with each gas at 1 bar, in eV": {"rev-vdW-DF2": [-16.04, -13.98, -13.54, -13.11], "r²SCAN+rVV10": [-17.69, -15.62, -15.19, -14.76], "optB88-vdW": [-17.06, -15.0, -14.56, -14.13], "RPBE": [-11.24, -9.18, -8.74, -8.31]}, "agreement": "The functionals agree on the sign at 300 °C, where they differ by up to 6.45 eV, or 50% of its mean size."}, "SiH3CH3": {"reaction": "SiH3CH3(g) → SiC(s) + 3 H2(g)", "electronic energy, and free energy at 200, 300 and 400 °C with each gas at 1 bar, in eV": {"rev-vdW-DF2": [-0.01, -1.2, -1.38, -1.57], "r²SCAN+rVV10": [0.08, -1.11, -1.29, -1.48], "optB88-vdW": [0.03, -1.17, -1.35, -1.53], "RPBE": [0.6, -0.59, -0.77, -0.96]}, "agreement": "The functionals agree on the sign at 300 °C, where they differ by up to 0.61 eV, or 51% of its mean size."}}, "decomposition_in_the_gas": {"method": "Single points in Gaussian bases in our DFT code, on PBE0-D3(BJ) structures, for the single steps that a search with the learned potential OrbMol-v2 found likeliest. Saddles have transition-state theory's rates, and bonds that break without one a ceiling, from rejoining at every collision. The rates are for 10 Pa of the vapour in 100 Pa of N2, and are forward ones alone, so less is lost where the products rejoin. Surfaces, chains and routes of several steps aren't counted, and can be far faster. Against 5 measured rates of silanes' and aluminium alkyls' eliminations at high pressure, the rates were off by a mean factor of 18.1 in ωB97M-V, 19.8 in PBE0-D3(BJ) and 86.0 in r²SCAN-D4. As free-energy barriers, in ωB97M-V, 8 differences between them of over 0.2 eV (0.68 on average) were 29% off, and 100% had the right sign. So ωB97M-V missed our pass mark (tenfold, with differences under 50% off and 85% right in sign). No transition metal's rate was checked, nor the slowing at low pressure. These rates aren't in the simulation.", "Mo(CO)6": {"fastest_at_400_°C": "Mo(CO)6 → Mo(CO)5 + CO", "log10 of a ceiling on the calculated channels' forward rate per second at 200, 300 and 400 °C": {"ωB97M-V": [1.6, 4.4, 5.6], "PBE0-D3(BJ)": [0.0, 3.2, 5.1], "r²SCAN-D4": [0.0, 3.2, 5.1], "ωB97M(2)": [0.3, 3.5, 5.2], "CCSD(T)": [1.2, 4.1, 5.5]}}, "SiH3CH3": {"fastest_at_400_°C": "SiH3CH3 → SiHCH3 + H2", "doubts": ["This molecule is one of the check's. At 915 °C and high pressure, ωB97M-V's rate for single molecules is 1.8 times too slow."], "log10 of the calculated channels' forward rate per second at 200, 300 and 400 °C": {"ωB97M-V": [-14.1, -9.2, -5.7], "PBE0-D3(BJ)": [-12.9, -8.2, -4.9], "r²SCAN-D4": [-12.6, -7.9, -4.7], "ωB97M(2)": [-15.1, -10.0, -6.4], "CCSD(T)": [-14.6, -9.5, -6.0]}}}}, "simulated_growth": {"about": "Simulated every 25 °C. Growth is the metal's atoms a nm² in the last cycle, and counts from 0.15. It's unlimited, as in chemical vapour deposition, if it's over 30 or if a dose of the precursor by itself still deposits over a quarter as much after 200 to 1,900 s of it, on the shared steps, which lack any traps or routes that this cycle's add. That deposit may then still be changing, by tenfold or more. What one reactant deposits otherwise is named at about that share, and etching is a net loss of the metal. Such rates assume an endless supply of gas. Self-limited growth needn't be saturated, since the cycle may clear the residues that stop a reactant by itself. A window is where growth is self-limited, the metal's share of the deposit is within 9 at.% of the film's, the precursor doesn't go on depositing with its residues, and no foreign solid is named. One is named only if it's favoured at the end of every dose (in unlimited growth, of the precursor's), among the elements and the incomplete set of compounds, nearly all binary, that were calculated. The face also has to hold over one atom a nm² of each of its foreign elements, even if only in whole ligands, so a solid may be favoured within a window too. Of several, the one that gains most for each of its atoms is named, though another may be more stable. All four functionals put every checked deposition from a halide, a carbonyl or RuO4 too far uphill, by about half of its enthalpy's mean size, so a lack of growth, or etching, may be false even where they agree.", "doubt": "The precursor's carbon has no sink in the model's main runs, so any that stays shuts the face, and limits the growth by assumption. A lack of deposition by the precursor alone, or a window's upper end, is therefore no sign that it's stable. In the other limit, if its carbon can also become graphite with no barrier, which may be too easy, the precursor alone still stops up to 650 °C in rev-vdW-DF2. Other residues, or fragments that don't reach bare C, can still shut the face, so that is no sign of stability either. Near or below the simulated amounts of CHC* and Si*, DFT's layers rebuild the face or react, so their saturation is unsure, and a real face may go on reacting.", "rev-vdW-DF2": {"outcomes": {"50 to 100 °C": "no growth of MoSi2", "125 to 500 °C": "no growth of MoSi2, with solid SiC favoured", "525 to 650 °C": "no growth of MoSi2"}, "°C": [100, 150, 200, 250, 300, 350, 400], "Mo in a cycle": [0, 0, 0, 0, 0, 0, 0], "Si in a cycle": [0, 0, 0, 0, 0, 0, 0], "Mo from the precursor alone, with no sink for its carbon": [0, 0, 0, 0.005, 0.005, 0.0057, 0.0076], "Mo from the precursor alone, if its residues can form solids, and its carbon graphite, with no barrier": [0, 0, 0, 0.005, 0.005, 0.0057, 0.0076], "C left in broken ligands by its first dose": [0, 0, 0, 0, 0, 0, 0], "at_400_°C_where_the_cycles_give_no_growth": {"left_on_each_nm2": {"Si*": 17, "CHC*": 1.0, "CH*": 0.28}, "most_limiting_step": "Mo(CO)6* → Mo(CO)5* + CO*, in the dose and purge of Mo(CO)6. Its barrier on the bare face is 0.68 eV. Made ten times faster both ways, it raises the growth a few cycles later from 0.0001 to 0.001, the most of 18 tried that pile up no residue. Over the last 20 of 200 more cycles the mean growth is 0.0015 with that haste, and 0.00014 without."}}, "r²SCAN+rVV10": {"outcomes": {"50 to 75 °C": "no growth of MoSi2, with solid SiC favoured", "100 to 125 °C": "no growth of MoSi2", "150 to 575 °C": "no growth of MoSi2, with solid SiC favoured", "600 to 650 °C": "no growth of MoSi2"}, "°C": [100, 150, 200, 250, 300, 350, 400], "Mo in a cycle": [0, 0, 0, 0, 0, 0, 0], "Si in a cycle": [0, 0, 0, 0, 0, 0, 0], "Mo from the precursor alone, with no sink for its carbon": [0, 0, 0, 0, 0.0079, 0.0063, 0.0083], "Mo from the precursor alone, if its residues can form solids, and its carbon graphite, with no barrier": [0, 0, 0, 0, 0.0079, 0.0063, 0.0083], "C left in broken ligands by its first dose": [0, 0, 0, 0, 0, 0, 0], "at_400_°C_where_the_cycles_give_no_growth": {"left_on_each_nm2": {"Si*": 17, "CHC*": 1.0, "CH*": 0.64}, "most_limiting_step": "Mo(CO)6* → Mo(CO)5* + CO*, in the dose and purge of Mo(CO)6. Its barrier on the bare face is 0.76 eV. Made ten times faster both ways, it raises the growth a few cycles later from 2.5e-05 to 0.00025, the most of 17 tried that pile up no residue. Over the last 20 of 200 more cycles the mean growth is 0.00027 with that haste, and 3.2e-05 without."}}, "optB88-vdW": {"outcomes": {"50 to 475 °C": "no growth of MoSi2, with solid SiC favoured", "500 to 650 °C": "no growth of MoSi2"}, "°C": [100, 150, 200, 250, 300, 350, 400], "Mo in a cycle": [0, 0, 0, 0, 0, 0, 0], "Si in a cycle": [0, 0, 0, 0, 0, 0, 0], "Mo from the precursor alone, with no sink for its carbon": [0, 0, 0, 0.016, 0.02, 0.021, 0.025], "Mo from the precursor alone, if its residues can form solids, and its carbon graphite, with no barrier": [0, 0, 0, 0.016, 0.02, 0.021, 0.025], "C left in broken ligands by its first dose": [0, 0, 0, 0, 0, 0, 0], "at_400_°C_where_the_cycles_give_no_growth": {"left_on_each_nm2": {"Si*": 17, "CH*": 0.69, "CHC*": 0.45}, "most_limiting_step": "Mo(CO)6* → Mo(CO)5* + CO*, in the dose and purge of Mo(CO)6. Its barrier on the bare face is 0.71 eV. Made ten times faster both ways, it raises the growth a few cycles later from 0.0009 to 0.0067, the most of 18 tried that pile up no residue. Over the last 20 of 200 more cycles the mean growth is 0.0065 with that haste, and 0.0013 without."}}, "RPBE": {"outcomes": {"50 to 250 °C": "no growth of MoSi2", "275 to 300 °C": "no growth of MoSi2, with solid C favoured", "325 to 650 °C": "no growth of MoSi2"}, "°C": [100, 150, 200, 250, 300, 350, 400], "Mo in a cycle": [0, 0, 0, 0, 0, 0, 0], "Si in a cycle": [0, 0, 0, 0, 0, 0, 0], "Mo from the precursor alone, with no sink for its carbon": [0, 0, 0, 0, 0, 0, 0], "Mo from the precursor alone, if its residues can form solids, and its carbon graphite, with no barrier": [0, 0, 0, 0, 0, 0, 0], "C left in broken ligands by its first dose": [0, 0, 0, 0, 0, 0, 0], "at_400_°C_where_the_cycles_give_no_growth": {"left_on_each_nm2": {"Si*": 7.0, "H*": 0.068}}}, "rev-vdW-DF2, if every adsorbate crowds every other": {"50 to 125 °C": "no growth of MoSi2", "150 to 300 °C": "no growth of MoSi2, with solid SiC favoured", "325 to 650 °C": "no growth of MoSi2"}}, "one_simulated_cycle": {"about": "Cycle 100 of rev-vdW-DF2's simulation at 400 °C, on each nm². Only the largest amounts are given.", "doses": [{"dose": "Mo(CO)6", "gases_given_off_less_taken_up": {}, "left_after_its_purge": {"Si*": 17, "CHC*": 1.0, "CH*": 0.28}, "change_in_solids": {}}, {"dose": "SiH3CH3", "gases_given_off_less_taken_up": {}, "left_after_its_purge": {"Si*": 17, "CHC*": 1.0, "CH*": 0.28}, "change_in_solids": {}}]}, "simulated_window_up_to_400_°C": {"rev-vdW-DF2": "none", "r²SCAN+rVV10": "none", "optB88-vdW": "none", "RPBE": "none", "agreement": "No functional has one.", "rev-vdW-DF2, if every adsorbate crowds every other": "none"}}